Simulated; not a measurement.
{"material": "amorphous SiO₂/largely crystalline HfO₂ with an oxide layer of 75% La and 25% Ga", "family": "dipole layers between amorphous silica and largely crystalline hafnia", "design": {"dopant": "La", "codopant": "Ga", "share": 25}, "added_cations_1e14_per_cm2": {"Ga": 1.81, "La": 5.44}, "method": "Learned potentials made this structure. NEP89 quenched the two films, and PET-MAD relaxed them, and then, with every mass set to 25 u, melted the middle of the stack at 5000 K, held it at 3200 K for 4.5 ps, cooled it to 1400 K in 9 ps and then to 100 K, and relaxed it. r²SCAN at 500 eV (PAW, Γ point, dipole correction) then relaxed it for up to 12 steps, towards 0.12 eV/Å. Atoms tagged 0 stayed where the potentials put them, and those tagged 2 moved as one body. The undoped stacks' and crystalline oxides' values were calculated beforehand in the DFT code, with the same PAW files. A threshold shift is the vacuum step of a blank, which is the same stack with a layer of HfO₂, less this stack's.", "check_against_measurements": "This method missed its check: for six elements, differences between mean shifts were 0.32 V off, where 0.25 was allowed and predicting no change gives 0.44. That supports a large change's direction, and not its size. The other quantities are unchecked. No measured shift was compared for Ga.", "limits": "There is no silicon channel, gate metal or fixed charge, and the layer was put at the interface by hand. The potentials have no explicit long-range electrostatics. PET-MAD's energies favour large dipoles more than r²SCAN's do, so it probably exaggerates differences between layers. The slab's free faces can set its gap. The melt's height is fixed by an assumed volume for each oxide, which the added thickness mostly repeats.", "note": "This is one small glass. Its step scatters from glass to glass by 0.6 to 1.2 V, depending on the layer, so only the mean of many is a prediction. A state's shares are as the DFT code divides it among the atoms, and another division would give other shares.", "zero_of_the_shifts": "The blank only adds HfO₂ to HfO₂, which should shift nothing, yet its vacuum step lies 0.26 ± 0.05 V from that of the stack with no layer, for an unknown cause. So the zero of these shifts is unsure by about that much, and those from the blank were mostly more negative than the measured ones.", "threshold_shift_of_all_cells_V": {"mean": -0.557, "standard_error": 0.062, "cells": 128, "mean_from_the_stack_with_no_layer": -0.292}, "r2SCAN": {"vacuum_step_hafnia_less_silica_eV": -0.801, "slab_gap_eV": 4.124, "highest_filled_state_shares": {"O": 0.95, "Si": 0.0, "Hf": 0.04, "La": 0.01, "Ga": 0.0}, "lowest_empty_state_shares": {"O": 0.47, "Si": 0.01, "Hf": 0.45, "La": 0.07, "Ga": 0.01}, "threshold_shift_V": -0.489, "largest_force_left_eV_per_angstrom": 0.09, "dopants": {"Ga": {"effective_coordination_number": 3.94, "oxygen_bond_angstrom": 1.84, "share_of_its_oxygens_on_Si": 0.57, "share_of_its_oxygens_on_Hf": 0.14}, "La": {"effective_coordination_number": 5.52, "oxygen_bond_angstrom": 2.45, "share_of_its_oxygens_on_Si": 0.33, "share_of_its_oxygens_on_Hf": 0.67}}, "Si_O_Si_bridges": 43, "oxygens_on_one_Si": 10, "O_O_bonds": 0}, "structure_from_the_learned_potentials": {"cell_angstrom": [10.5, 10.5, 29.0], "elements": "O Si O Si O O O Si Si Si Si O O O O O O O Si O O O O O O O O Si Si O O O Si Si Si Si O O O O O Si O Si Si O O Si O O O Si Si Si O O Si O O O O O O O O O O Si Si O O Si O O O Hf Hf O O O O Hf Hf O O Hf O O O Hf Hf O Hf O O O O O O Hf Hf Hf O Hf Hf O O O O O O O O O Hf Hf Hf O O O O Hf Hf O O O Hf O O Hf O Hf Hf O Hf O O O O Hf O O O O O O O La O La O O La O O La La O Ga La O O O Ga", "tags": "00011100100010000111001100100010110000110000111000011111110011111011111012211122112222122111112111222211121111111112222122222211112121212212222211111111111111111111", "positions_angstrom": [[5.39, 8.342, 5.644], [2.246, 3.444, 5.728], [2.34, 6.485, 7.712], [3.618, 8.421, 11.014], [8.896, 4.724, 10.449], [6.529, 7.858, 15.944], [1.194, 2.421, 5.01], [0.856, 8.887, 6.226], [7.938, 3.714, 9.614], [4.861, 2.137, 6.342], [2.404, 6.354, 6.083], [0.125, 1.775, 7.335], [9.801, 0.324, 10.221], [1.341, 10.381, 5.789], [5.27, 7.155, 7.96], [6.27, 3.005, 6.354], [5.158, 4.375, 8.203], [4.757, 5.58, 10.626], [3.539, 1.957, 9.276], [9.121, 7.1, 11.611], [3.773, 2.955, 5.435], [7.704, 4.504, 8.238], [8.303, 1.07, 12.266], [7.426, 9.069, 12.009], [3.962, 6.274, 5.714], [1.108, 8.76, 7.824], [2.384, 7.975, 10.036], [6.443, 4.4, 7.207], [5.823, 9.786, 6.258], [7.312, 9.922, 5.669], [7.18, 0.211, 10.018], [1.628, 7.661, 5.488], [7.654, 7.64, 11.261], [4.144, 0.688, 11.811], [0.986, 2.712, 8.315], [5.941, 8.342, 8.815], [6.418, 5.698, 6.215], [5.719, 9.681, 7.886], [4.215, 0.844, 10.192], [10.39, 9.934, 12.588], [4.353, 1.982, 7.894], [0.433, 1.247, 5.832], [5.031, 0.62, 5.784], [8.786, 10.09, 6.221], [9.912, 0.736, 11.823], [4.931, 8.598, 10.09], [3.926, 7.335, 12.199], [1.553, 7.498, 8.725], [9.752, 8.802, 5.958], [9.444, 0.815, 5.37], [1.853, 4.984, 5.393], [5.056, 6.163, 12.119], [10.409, 5.196, 9.956], [8.059, 8.288, 16.286], [0.302, 2.038, 12.062], [3.576, 1.945, 12.602], [7.142, 0.098, 11.643], [6.477, 3.596, 10.378], [0.121, 3.906, 8.963], [8.699, 10.322, 7.837], [7.301, 7.852, 9.623], [6.59, 6.666, 12.017], [3.758, 3.361, 10.079], [0.238, 6.587, 9.169], [1.913, 1.802, 9.293], [2.088, 3.343, 7.327], [0.806, 5.259, 11.314], [8.557, 0.637, 9.237], [5.07, 4.258, 9.807], [8.45, 2.254, 9.177], [5.745, 0.613, 12.318], [5.295, 6.881, 6.358], [8.822, 0.136, 19.904], [7.796, 0.549, 23.986], [7.468, 9.299, 22.172], [7.234, 3.523, 17.224], [4.28, 9.179, 19.969], [2.956, 0.792, 16.977], [10.237, 0.554, 23.935], [4.939, 9.306, 21.976], [6.228, 7.75, 20.311], [2.017, 1.097, 18.767], [1.105, 4.049, 22.461], [2.545, 4.048, 23.988], [4.986, 7.554, 23.934], [8.942, 5.799, 23.561], [3.921, 8.904, 15.657], [7.796, 4.049, 23.99], [2.218, 2.299, 22.173], [9.51, 2.219, 19.774], [10.398, 9.266, 19.81], [7.597, 2.369, 15.603], [4.939, 2.13, 19.801], [0.582, 5.819, 18.425], [2.546, 0.548, 23.987], [1.058, 7.708, 20.309], [9.08, 7.176, 16.823], [0.844, 0.579, 20.39], [7.468, 2.3, 22.174], [3.69, 5.798, 23.562], [3.691, 9.298, 23.561], [6.355, 4.051, 22.462], [0.378, 2.218, 18.338], [9.038, 5.81, 18.724], [3.888, 2.943, 16.683], [2.218, 9.299, 22.173], [3.223, 2.79, 18.734], [5.526, 4.204, 16.102], [3.719, 7.248, 20.175], [0.506, 10.017, 17.976], [5.705, 3.983, 20.303], [9.146, 4.15, 19.879], [3.547, 0.606, 20.072], [8.968, 4.553, 17.075], [5.337, 5.903, 19.699], [1.105, 0.549, 22.462], [8.942, 2.3, 23.563], [10.237, 4.054, 23.931], [10.191, 2.306, 21.977], [5.479, 9.365, 18.408], [7.796, 7.549, 23.987], [1.106, 7.549, 22.459], [8.941, 9.299, 23.562], [2.546, 7.548, 23.985], [10.19, 9.308, 21.976], [10.189, 5.808, 21.976], [2.246, 6.928, 18.756], [2.639, 4.185, 15.765], [6.164, 0.462, 20.336], [2.185, 9.342, 16.534], [2.218, 5.798, 22.173], [7.324, 9.361, 19.419], [6.355, 7.549, 22.461], [2.728, 9.006, 18.579], [6.355, 0.549, 22.461], [8.848, 7.938, 19.471], [7.468, 5.798, 22.175], [10.237, 7.554, 23.932], [8.21, 2.058, 18.255], [3.691, 2.298, 23.563], [4.94, 2.305, 21.979], [4.986, 4.053, 23.934], [4.987, 0.551, 23.933], [4.939, 5.808, 21.977], [10.491, 4.664, 13.79], [2.084, 7.274, 16.698], [5.603, 2.223, 17.896], [1.768, 3.488, 12.734], [4.705, 1.803, 15.226], [5.53, 10.318, 16.298], [0.29, 7.296, 14.047], [3.37, 9.76, 11.911], [0.404, 5.561, 15.941], [8.678, 9.257, 15.094], [6.94, 5.543, 18.48], [9.466, 0.823, 16.591], [4.517, 6.458, 15.843], [7.872, 9.58, 17.404], [10.28, 9.038, 14.121], [6.005, 2.971, 13.931], [4.013, 5.837, 18.146], [4.888, 5.175, 13.383], [0.78, 10.033, 15.321], [10.247, 6.148, 12.706]]}, "structure_after_r2SCAN": {"cell_angstrom": [10.5, 10.5, 29.0], "elements": "O Si O Si O O O Si Si Si Si O O O O O O O Si O O O O O O O O Si Si O O O Si Si Si Si O O O O O Si O Si Si O O Si O O O Si Si Si O O Si O O O O O O O O O O Si Si O O Si O O O Hf Hf O O O O Hf Hf O O Hf O O O Hf Hf O Hf O O O O O O Hf Hf Hf O Hf Hf O O O O O O O O O Hf Hf Hf O O O O Hf Hf O O O Hf O O Hf O Hf Hf O Hf O O O O Hf O O O O O O O La O La O O La O O La La O Ga La O O O Ga", "tags": "00011100100010000111001100100010110000110000111000011111110011111011111012211122112222122111112111222211121111111112222122222211112121212212222211111111111111111111", "positions_angstrom": [[5.39, 8.342, 5.644], [2.246, 3.444, 5.728], [2.34, 6.485, 7.712], [3.611, 8.43, 11.001], [8.903, 4.675, 10.451], [6.347, 7.634, 15.633], [1.194, 2.421, 5.01], [0.856, 8.887, 6.226], [7.903, 3.713, 9.621], [4.861, 2.137, 6.342], [2.404, 6.354, 6.083], [0.125, 1.775, 7.335], [9.867, 0.415, 10.142], [1.341, 10.381, 5.789], [5.27, 7.155, 7.96], [6.27, 3.005, 6.354], [5.158, 4.375, 8.203], [4.644, 5.604, 10.554], [3.529, 1.936, 9.264], [9.057, 7.01, 11.564], [3.773, 2.955, 5.435], [7.704, 4.504, 8.238], [8.351, 0.894, 12.254], [7.31, 8.941, 12.012], [3.962, 6.274, 5.714], [1.108, 8.76, 7.824], [2.388, 7.98, 10.023], [6.443, 4.4, 7.207], [5.823, 9.786, 6.258], [7.312, 9.922, 5.669], [7.23, 0.108, 10.016], [1.628, 7.661, 5.488], [7.591, 7.539, 11.235], [4.16, 0.662, 11.742], [0.986, 2.712, 8.315], [5.941, 8.342, 8.815], [6.418, 5.698, 6.215], [5.719, 9.681, 7.886], [4.229, 0.798, 10.129], [10.307, 9.603, 12.31], [4.353, 1.982, 7.894], [0.433, 1.247, 5.832], [5.031, 0.62, 5.784], [8.786, 10.09, 6.221], [9.949, 0.555, 11.783], [4.933, 8.604, 10.09], [3.924, 7.356, 12.192], [1.553, 7.498, 8.725], [9.752, 8.802, 5.958], [9.444, 0.815, 5.37], [1.853, 4.984, 5.393], [4.976, 6.128, 12.056], [10.42, 5.178, 9.962], [7.864, 8.078, 16.016], [0.379, 1.75, 12.253], [3.662, 1.97, 12.493], [7.157, -0.019, 11.633], [6.443, 3.647, 10.4], [0.121, 3.906, 8.963], [8.699, 10.322, 7.837], [7.282, 7.794, 9.602], [6.538, 6.53, 11.959], [3.755, 3.33, 10.064], [0.252, 6.574, 9.183], [1.907, 1.783, 9.278], [2.088, 3.343, 7.327], [0.806, 5.185, 11.318], [8.563, 0.638, 9.229], [5.03, 4.264, 9.795], [8.349, 2.242, 9.164], [5.754, 0.545, 12.258], [5.295, 6.881, 6.358], [8.542, -0.115, 19.641], [7.519, 0.304, 23.703], [7.191, 9.054, 21.89], [6.968, 3.295, 17.028], [4.021, 8.955, 19.696], [2.723, 0.54, 16.719], [9.96, 0.309, 23.652], [4.662, 9.061, 21.694], [5.957, 7.51, 20.033], [1.753, 0.827, 18.5], [0.828, 3.804, 22.179], [2.268, 3.803, 23.705], [4.709, 7.309, 23.652], [8.664, 5.555, 23.279], [3.695, 8.667, 15.42], [7.519, 3.804, 23.707], [1.941, 2.054, 21.891], [9.252, 1.948, 19.515], [10.118, 9.023, 19.533], [7.359, 2.177, 15.389], [4.652, 1.883, 19.534], [0.323, 5.583, 18.222], [2.269, 0.304, 23.705], [0.794, 7.49, 20.038], [8.849, 6.949, 16.578], [0.556, 0.344, 20.106], [7.191, 2.056, 21.892], [3.413, 5.554, 23.28], [3.414, 9.053, 23.278], [6.078, 3.806, 22.18], [0.109, 1.955, 18.061], [8.771, 5.566, 18.521], [3.62, 2.673, 16.428], [1.941, 9.054, 21.89], [2.943, 2.542, 18.468], [5.241, 3.979, 15.908], [3.456, 7.025, 19.918], [0.258, 9.756, 17.698], [5.438, 3.732, 20.015], [8.865, 3.883, 19.634], [3.264, 0.368, 19.816], [8.701, 4.33, 16.868], [5.059, 5.661, 19.446], [0.828, 0.305, 22.179], [8.665, 2.055, 23.28], [9.96, 3.81, 23.649], [9.914, 2.062, 21.695], [5.217, 9.105, 18.117], [7.519, 7.304, 23.704], [0.829, 7.305, 22.177], [8.664, 9.054, 23.279], [2.268, 7.303, 23.703], [9.913, 9.064, 21.693], [9.912, 5.563, 21.693], [1.992, 6.701, 18.506], [2.317, 3.745, 15.327], [5.866, 0.201, 20.048], [1.944, 9.109, 16.272], [1.941, 5.553, 21.89], [7.052, 9.111, 19.136], [6.078, 7.305, 22.179], [2.467, 8.791, 18.32], [6.078, 0.304, 22.178], [8.572, 7.689, 19.21], [7.191, 5.554, 21.893], [9.96, 7.31, 23.65], [7.94, 1.813, 18.012], [3.414, 2.054, 23.281], [4.663, 2.06, 21.696], [4.709, 3.809, 23.652], [4.71, 0.306, 23.651], [4.662, 5.563, 21.695], [10.23, 4.467, 13.668], [1.844, 7.038, 16.468], [5.333, 1.955, 17.636], [1.714, 3.351, 12.907], [4.485, 1.565, 15.01], [5.314, 10.112, 16.017], [0.206, 7.109, 13.956], [3.342, 9.771, 11.892], [0.128, 5.364, 15.784], [8.516, 9.034, 14.84], [6.673, 5.32, 18.239], [9.23, 0.632, 16.316], [4.364, 6.331, 15.642], [7.636, 9.349, 17.129], [10.134, 8.83, 13.906], [5.792, 2.866, 13.754], [3.737, 5.57, 17.898], [4.738, 5.11, 13.282], [0.589, 9.911, 15.061], [10.134, 5.98, 12.63]]}, "run_times": ["melt and quench of 2 cells with the learned potential PET-MAD, 64 runs (164 atoms): 2,234 to 7,259 s each on 4 vCPUs (AMD EPYC, Intel Xeon).", "r²SCAN relaxation, 128 runs (164 atoms): 120 to 1,363 s each on 16 vCPUs (AMD EPYC, Intel Xeon).", "HSE06 single point, 4 runs (164 atoms): 431 to 812 s each on 16 vCPUs (AMD EPYC, Intel Xeon)."]}